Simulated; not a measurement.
{"formula": "BiTaO4", "space_group": "Pnna", "property": "core-level binding energy in X-ray photoemission", "of": {"line": "O 1s"}, "method": {"name": "HSE06 without the valence electrons' spin–orbit coupling, with a core electron taken out of one atom in a supercell of 96 atoms, and the valence electrons relaxed (ΔSCF)", "program": "dft", "known_error": "In our tests without moments, this calculation in HSE06 missed 25 measured lines of B to Ti by 0.45 eV on average, mostly on the low side."}, "notes": ["The hole leaves the supercell charged. The DFT code adds 0.35 eV for its periodic images, with the electrons' permittivity of 5.2 to 5.5 that it gives in r²SCAN.", "Counted from the valence band's top, an energy tells as much of that top as of the atom's charge, and a spectrum that is counted from the Fermi level would lie higher.", "The sites of O are numbered as the structure lists them, and a value without a site is the mean over its atoms.", "The energies are the calculation's own, with no measured line to set their scale. In the supercell, the DFT code's search for a lower state of the electrons was off. Satellites, vibrations and surfaces are left out.", "The remaining notes are on the crystal's structure and ground state.", "With spin–orbit coupling a gap in r²SCAN is usually too narrow, so it needn't be nearer the real one than the gap without."], "values": {"binding_energy_from_the_valence_band_top_eV": 526.65, "binding_energy_from_the_valence_band_top_by_site_eV": {"O1": 526.85, "O2": 526.46}, "counted_from": "the valence band's top"}, "structure": {"cell": {"a": 5.66, "b": 11.801, "c": 4.985}, "sites": [["Bi", "4c", 0.25, 0, 0.2209], ["Ta", "4d", 0.6361, 0.25, 0.25], ["O", "8e", 0.0849, 0.0977, 0.9123], ["O", "8e", 0.1435, 0.6959, 0.0058]], "relaxed_in": "r²SCAN", "starting_structure": "a measured one from the Crystallography Open Database"}, "ground_state": {"method": "r²SCAN", "program": "dft", "energy_above_hull_meV_per_atom": 0, "magnetic_order": "none"}, "notes_on_the_results": {"notes": ["The same calculation in plain r²SCAN gives a mean of 528.02 eV. Part of that difference is the core's own, and alike in all of the element's crystals.", "The remaining notes are on the crystal's structure and ground state.", "Without spin–orbit coupling, a wide gap in r²SCAN of an oxide of Bi is typically within about 10% of the measured edge of absorption."]}, "run_times": {"this_property": ["HSE06 single point (24 atoms, 16 k-points): 17 s on 16 vCPUs (AMD EPYC).", "r²SCAN DFPT permittivity and Born charges with their ground state (24 atoms, 24 k-points, 24-point k-mesh for the density and further k-points of its own for the field's response): 31 s on 16 vCPUs (AMD EPYC).", "pydefect, image-charge correction: 1 s on 4 vCPUs (Intel Xeon).", "HSE06 ΔSCF core-level binding energy from a ground state and a spin-polarised core-hole run, 2 runs (96 atoms, 4 k-points): 32 to 36 min each on 32 vCPUs (Intel Xeon).", "r²SCAN single point (24 atoms, 16 k-points): 19 s on 4 vCPUs (Intel Xeon).", "r²SCAN ΔSCF core-level binding energy from a ground state and a spin-polarised core-hole run, 2 runs (96 atoms, 4 k-points): 1.8 min each on 16 vCPUs (AMD EPYC).", "Together these used 37 vCPU-hours."]}}